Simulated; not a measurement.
{"formula": "Pr2W2O9", "space_group": "P2_1/c", "property": "relaxed structure and formation energy", "method": {"name": "r²SCAN", "program": "our DFT code", "known_error": "On compounds of trivalent lanthanides with 4f in the core in our tests, it missed measured volumes by 1.5% and five formation enthalpies by 0.1 eV per atom on average. Its competing phases and elements may have used any of our builds. Put on one zero, their energies agreed within 0.13 meV per atom in nine of ten, but about one magnetic run in fifty ended in another state."}, "notes": ["The values with spin–orbit coupling rest on a further run, with no atom moved. All the others leave it out. In our tests on six compounds, our DFT code and VASP differed by 0.01 eV per atom on average in the coupling's effect on the formation energy.", "The hull is built from a list of measured and predicted phases of these elements, in the same method. Most of those were relaxed by a learned potential and then loosely by DFT, which in a few left the potential's cell as it was.", "A label such as Pr1 counts that element's sites, in the structure's order.", "The formation energy is relative to double hcp Pr, bcc W and O₂ molecules.", "Pr is calculated as trivalent, with its 4f electrons held in the core, so their moment and levels are left out. Its PAW file is pslibrary's, regenerated with an added f projector that was set by agreement with VASP.", "Holding 4f in the core leaves false steps in formation energy from one lanthanide to the next. In our tests against measurement, and relative to La₂O₃, the sesquioxides in plain r²SCAN are bound too weakly by 0.4 eV for each Pr, 0.25 for Nd and 0.1 for Sm, and too strongly by up to 0.1 for Tb to Er and 0.2 for Tm. Gd's and Lu's, with 4f in the valence, are 0.15 and 0.2 too weak on that scale. The steps are smaller in alloys. The energy above the hull mostly cancels these steps. A frozen 4f shell overstates the lanthanides' contraction. In our r²SCAN tests against measured cells, insulators' volumes were typically 2% too large with Pr or Nd and 1 to 2% too small with Dy to Tm, against 0.5% too large with Y, La or Lu. Pr's filled 4f level can really lie above the anions' bands, and narrow the gap greatly. Pr₂O₃'s measured optical gap is 3.9 eV (quoted by Boust et al., arXiv:2110.00400), while in our test HSE06 gave 5.3 with Pr's 4f shell frozen.", "The gap in r²SCAN is usually too narrow, unless a real 4f level lies inside it.", "Its values with spin–orbit coupling are our DFT code's without it, plus the changes that VASP finds in r²SCAN, since our DFT code can't add it with our PAW files that hold 4f electrons in the core."], "values": {"formation_energy_eV_per_atom": -2.98, "energy_above_hull_meV_per_atom": 0, "band_gap_eV": 3.72, "gap_is_direct": true, "least_direct_gap_eV": 3.72, "density_g_per_cm3": 7.76, "volume_Å3_per_atom": 13.07, "magnetic_order_without_4f_moments": "none", "formation_energy_with_spin_orbit_eV_per_atom": -2.958, "band_gap_with_spin_orbit_eV": 3.66, "least_direct_gap_with_spin_orbit_eV": 3.66, "dimensions_of_bonding": 3, "is_polar": false, "nearest_neighbours_Å": {"W–O": 1.79, "Pr–O": 2.38}, "neighbours": {"Pr1": "9 O (8 at 2.42 to 2.67 and 1 at 3.12 Å) [1 more O at 3.50 Å]", "Pr2": "9 O at 2.38 to 2.79 Å [1 more O at 3.45 Å]", "W1": "6 O (5 at 1.80 to 1.99 and 1 at 2.23 Å) [WO₆ octahedron, uneven bonds, angles 75 to 109°]", "W2": "6 O at 1.79 to 2.20 Å [WO₆ octahedron, uneven bonds, angles 75 to 107°]", "O1, O3, O7 and O9": "1 W at 1.79 to 1.83 Å and 2 Pr at 2.38 to 2.63 Å", "O2": "1 W at 1.95 Å and 3 Pr (1 at 2.42, 1 at 2.47 and 1 at 2.53 Å)", "O4": "2 W at 1.91 and 2.23 Å (104° apart) and 2 Pr at 2.63 and 2.67 Å", "O5": "2 W at 1.99 and 2.02 Å (138° apart) and 1 Pr at 2.45 Å", "O6": "2 W at 1.86 and 2.20 Å (107° apart) and 1 Pr at 2.79 Å", "O8": "1 W at 1.87 Å and 3 Pr (1 at 2.42, 1 at 2.60 and 1 at 3.12 Å)"}, "shortest_distances_of_other_pairs_Å": {"W–W": 3.26, "Pr–W": 3.4, "Pr–Pr": 3.81}, "lowest_mixture_of_other_formulas": [{"formula": "Pr2W3O12", "space_group": "C2/c", "share_of_atoms": 0.654, "formation_energy_eV_per_atom": -2.831, "structure_is_from": "the Materials Project"}, {"formula": "Pr2WO6", "space_group": "C2/c", "share_of_atoms": 0.346, "formation_energy_eV_per_atom": -3.195, "structure_is_from": "the Materials Project"}], "energy_above_that_mixture_meV_per_atom": -23}, "measured": ["Measured at an unlisted temperature: a = 7.700 Å, b = 9.840 Å, c = 9.270 Å and β = 106.50° (Kristallografiya 15, 38, 1970; COD 1527172). The relaxed volume is 0.9% larger. In the measured cell, the relaxed fractional coordinates put every atom within 0.22 Å of its measured place.", "Measured: density 7.81 g/cm³ (X-ray density).", "Measured: density 7690 kg/m³.", "Measured: volume 12.95 Å³/atom (diffraction)."], "structure": {"cell": {"a": 7.684, "b": 9.951, "c": 9.308, "beta": 107.3}, "sites": [["Pr", "4e", 0.2196, 0.0454, 0.4263], ["Pr", "4e", 0.2722, 0.0531, 0.8462], ["W", "4e", 0.0748, 0.7258, 0.4645], ["W", "4e", 0.4279, 0.7479, 0.2626], ["O", "4e", 0.0075, 0.0975, 0.1749], ["O", "4e", 0.0528, 0.1064, 0.6063], ["O", "4e", 0.0873, 0.2106, 0.9275], ["O", "4e", 0.2386, 0.6354, 0.1417], ["O", "4e", 0.2397, 0.6912, 0.8604], ["O", "4e", 0.2693, 0.6235, 0.5778], ["O", "4e", 0.4023, 0.2193, 0.3372], ["O", "4e", 0.4586, 0.0906, 0.6584], ["O", "4e", 0.4889, 0.122, 0.0957]], "relaxed_in": "r²SCAN", "before_relaxation": {"source": "a measured one from the Crystallography Open Database", "space_group": "P2_1/c", "cell": {"a": 7.7, "b": 9.84, "c": 9.27, "beta": 106.5}, "sites": [["Pr", "4e", 0.2208, 0.0445, 0.4243], ["Pr", "4e", 0.2701, 0.0522, 0.8463], ["W", "4e", 0.0729, 0.7271, 0.4663], ["W", "4e", 0.4285, 0.7495, 0.2632], ["O", "4e", 0.029, 0.11, 0.171], ["O", "4e", 0.056, 0.103, 0.605], ["O", "4e", 0.086, 0.212, 0.921], ["O", "4e", 0.225, 0.636, 0.134], ["O", "4e", 0.243, 0.683, 0.858], ["O", "4e", 0.26, 0.623, 0.576], ["O", "4e", 0.422, 0.22, 0.341], ["O", "4e", 0.478, 0.074, 0.664], ["O", "4e", 0.488, 0.122, 0.089]]}}, "notes_on_the_results": {"notes": ["DFT reaches this structure both by itself and after a learned potential has taken the relaxation's first steps. No distortion of lower symmetry was looked for, except any that an order of spins or orbitals brings, so the crystal may be unstable against one.", "Through its 9 O, Pr1 shares faces with 1 Pr and 1 W, edges with 4 Pr and 2 W, and corners with 1 Pr and 4 W. Through its 9 O, Pr2 shares a face with 1 Pr, edges with 3 Pr and 3 W, and corners with 1 Pr and 5 W. Through its 6 O, W1 shares a face with 1 Pr, edges with 2 Pr and 1 W, and corners with 4 Pr and 1 W (W–O–W 138°). Through its 6 O, W2 shares edges with 3 Pr and 1 W, and corners with 5 Pr and 1 W (W–O–W 138°).", "Another structure of this formula, one built by analogy in space group P-1, lies 7 meV per atom above the crystal.", "The relaxed crystal is itself among the listed phases, one from the Materials Project, and the Materials Project or the COD lists a sample in its space group.", "No moments survive from a start with parallel spins.", "The band gap is direct, at Γ.", "In VASP's r²SCAN, the gap with spin–orbit coupling is 3.67 eV, against 3.72 eV without it."]}, "run_times": {"relaxation_and_ground_state": ["The learned potential PET-OMat, first guess at the structure, which DFT may not use (52 atoms): 18 s on 4 vCPUs (AMD EPYC).", "Our DFT code, r²SCAN single point, 3 runs (52 atoms): from 21 s (16 k-points, spin-polarised) to 24 s (60 k-points) on 16 vCPUs (AMD EPYC), summing to 66 s.", "Our DFT code, r²SCAN relaxation, 2 runs (52 atoms): 15 s (12 k-points, 6 steps) and 22 s (16 k-points, 7 steps) on 16 vCPUs (AMD EPYC).", "Our DFT code, r²SCAN single point with band energies, 2 runs (52 atoms, 16 k-points): 16 s (bands at 6 k-points) and 39 s (bands at 62 k-points) on 16 vCPUs (AMD EPYC)."]}}